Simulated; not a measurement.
{"formula": "Ca2Sn3", "space_group": "P4/mbm", "property": "Mössbauer parameters", "of": {"nucleus": "119Sn"}, "method": {"name": "r²SCAN", "program": "dft", "known_error": "In our tests its isomer shifts missed 27 measured ones by 0.12 mm/s on average, and its splittings were typically a quarter off, and too large for tin(II)."}, "notes": ["The parameters are for atoms at rest. Velocities are for the γ ray of 23.87 keV. The splitting has the sign of eQVzz, for the excited level's tabulated quadrupole moment Q of −132 mb (Stone, IAEA, INDC(NDS)-0833, 2021). A site's number counts its element's sites in the structure's order.", "The isomer shift is against CaSnO₃ or SnO₂, from the density at the nucleus by a straight line that is fitted to the measured shifts of 27 sites. How well it ranks similar crystals hasn't been tested.", "Spin–orbit coupling is left out, which can move the gradients at and beside Sn. In our tests it moved some heavy elements' by next to nothing, and Bi's in Bi₂Se₃ by over half."], "values": {"sites": {"Sn1": {"isomer_shift_mm_per_s": 2.5, "quadrupole_splitting_mm_per_s": 1.25, "Vzz_1e21_V_per_m2": -15.1, "asymmetry": 0, "Vzz_axis": "along c"}, "Sn2": {"isomer_shift_mm_per_s": 2.16, "quadrupole_splitting_mm_per_s": 1.56, "Vzz_1e21_V_per_m2": -18.6, "asymmetry": 0.25, "Vzz_axis": "along c"}}, "mean_isomer_shift_mm_per_s": 2.27}, "structure": {"cell": {"a": 7.899, "c": 4.682}, "sites": [["Ca", "4g", 0.1736, 0.6736, 0], ["Sn", "2b", 0, 0, 0.5], ["Sn", "4h", 0.3716, 0.8716, 0.5]], "relaxed_in": "r²SCAN", "starting_structure": "a calculated one from the Alexandria database"}, "ground_state": {"method": "r²SCAN", "program": "dft", "energy_above_hull_meV_per_atom": 53, "magnetic_order": "none"}, "notes_on_the_results": {"notes": ["By Löwdin's projections, Sn1's valence shell holds 1.57 s and 2.69 p electrons, of which the p orbital along the axis of Vzz holds 1.12 electrons, and the two across it 0.79 each on average; Sn2's valence shell holds 1.45 s and 3.03 p electrons, of which the p orbital along the axis of Vzz holds 1.24 electrons, and the two across it 0.90 each on average. These counts move charge from anions to cations, so they compare only between sites with like neighbours, and to about 0.03 electron. In our tests such counts followed large changes of a gradient, but not always those of about 10%. In a few test crystals an s electron was worth about +3.6 mm/s of shift, and a p electron −0.4."]}, "run_times": {"this_property": ["r²SCAN single point with electric field gradients, 2 runs (10 atoms): 11 s (1,408 k-points) and 11 s (648 k-points) on 16 vCPUs (AMD EPYC).", "r²SCAN single point (10 atoms, 300 k-points): 25 s on 4 vCPUs (AMD EPYC).", "Together these used 7.5 vCPU-minutes."]}}